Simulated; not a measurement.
{"formula": "Y6In2BO", "space_group": "Fm-3m", "property": "optical response and colour of a metal", "method": {"name": "r²SCAN", "program": "dft", "known_error": "In our tests on 21 metals, its reflectance near 633 nm missed the measured one by 4 percentage points in the median, but by 19 to 28 in copper, TiN and AuAl₂, and in an earlier test by 38 in VN."}, "notes": ["The spectrum is that of independent particles, without local fields or spin–orbit coupling. The free electrons' damping isn't calculated, but taken as 0.1 eV. The transitions between bands are smeared by 0.1 eV, and their lifetimes, which would smooth peaks and dips, are left out.", "A reflectance is a flat surface's at normal incidence, and the colour is that of its mirror reflection in daylight. They and ε are means over polarisations. The film is free-standing and has that mean ε, and the sunlight is AM1.5G. The sphere is far smaller than the wavelength, and a value for a range is a mean over photon energy. The dip is the lowest clear local minimum from 390 to 750 nm, and its place is only rough.", "The lowest plasmon is taken as the first energy at which ε₁ rises through zero with an ε₂ under 2, or under 5 if that zero is sharp. The strongest peak of energy loss can lie far higher. Over 8 eV ε₁ often grazes zero, so the plasmon can be many eV wide, and another zero could have counted. Its energy hasn't been tested against measurement."], "structure": {"cell": {"a": 9.825}, "sites": [["Y", "24e", 0.2511, 0, 0], ["In", "8c", 0.25, 0.25, 0.25], ["B", "4a", 0, 0, 0], ["O", "4b", 0.5, 0.5, 0.5]], "relaxed_in": "r²SCAN", "starting_structure": "a guess, made by putting other elements into another crystal's structure, and relaxing or resizing it with learned potentials"}, "values": {"unscreened_plasma_energy_of_free_electrons_eV": 2.3, "lowest_plasmon_eV": 8.83, "interband_onset_eV": 0.72, "reflectance_percent": {"450 nm": 48, "550 nm": 53, "633 nm": 46, "650 nm": 45}, "permittivity_at_633_nm": {"ε1": 7.9, "ε2": 17}, "dip_in_reflectance": {"wavelength_nm": 660, "reflectance_percent": 45}, "interband_ε2": {"0.5 eV": 0.0, "0.75 eV": 1.7, "1 eV": 18, "1.25 eV": 31, "1.5 eV": 23, "2 eV": 17, "3 eV": 12, "5 eV": 5.2}, "colour_CIELAB": {"L*": 76, "a*": -6, "b*": 2, "C*": 6}, "sunlight_absorbed_by_an_opaque_piece_percent": 51, "daylight_through_a_10_nm_film_percent": 23, "absorption_of_a_small_sphere_in_water_um2_per_um3": {"400 to 700 nm": 16, "700 to 1350 nm": 4.4}, "mean_interband_ε2_from_800_to_2500_nm": 16}, "ground_state": {"method": "r²SCAN", "program": "dft", "energy_above_hull_meV_per_atom": 0, "magnetic_order": "none"}, "notes_on_the_results": {"notes": ["The mean ε₁ first rises through zero at 0.46 eV, but with an ε₂ of 5.2 that is too damped to count as a plasmon. The lowest zero that is sharp, or has little loss, is the plasmon at 8.83 eV.", "Up to 8 eV, the mean ε₂ of the transitions between bands has local peaks of 31 at 1.2 eV, 22 at 2.2 eV, 9.8 at 4.1 eV and 8.6 at 5.6 eV. It first reaches 1 at 0.72 eV. A clear window, in which it stays under 1 just above the plasmon, is looked for only where the plasmon lies under 5 eV.", "Between 0.5 and 5 eV, a small sphere of it in water absorbs with its most prominent peak at 3.60 eV, where its cross-section for each volume is 46 μm² per μm³ and ε is −0.31 + 6.9i. By 5 eV that cross-section has risen further, to 88. The sphere's plasmon needs ε₁ near −3.5 and a small ε₂."]}, "run_times": {"this_property": ["r²SCAN single point with independent-particle optics (10 atoms, 7×7×7 k-mesh, 97 empty bands, k·p interpolation between the k-points): 5.8 min on 4 vCPUs (AMD EPYC)."]}}